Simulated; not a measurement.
{"formula": "ZnNiCoO(PO4)2", "space_group": "Pnma", "property": "orbital make-up of the electronic states", "method": {"name": "r²SCAN+U (U = 2.4 eV on Ni and 2.3 eV on Co), with Löwdin's projections of the states", "program": "our DFT code", "known_error": "In our tests on eleven compounds of Cr to Ni, VASP's U, which acts on other orbitals than our DFT code's, gave the d states 1 to 9 points more of the valence edge, in one made the lowest empty state another band's, and moved the d states' centre up by up to 0.4 eV and the anion's p down by up to 0.6 in the five where those were compared, while another choice of orbitals often changes a share by 10 to 60% of itself."}, "notes": ["Our DFT code projects the states on free atoms' orbitals, made orthogonal by Löwdin's method, and our own script averages over energy, so counts and shares are approximate.", "A shell's centre is the mean energy of the middle 80% of its filled states, over all its element's atoms, and its marks are the means around their 10% and 90% points. Its count includes its share of the bonds, so a formally empty shell has one too.", "What a shell has below the lowest energy that is counted, as in the 2s bands of N, O and F, is left out, so its count can be short.", "In our tests against measurement (in arXiv:1505.05245 and arXiv:2007.11150), r²SCAN put the d states of Zn and Cd 1.6 to 3.2 eV too high.", "Energies are from the valence-band top, and states are counted down to −12 eV, or −17 for Zn 3d. A shell may have gaps between its marks, so its centre is a mean and needn't be a level. Weight in a distant band can pull a mark far out, and the centre too.", "The U lowers the filled states of the shell that it acts on and raises the empty ones, so these figures depend on its size.", "The shares of the highest filled and the lowest empty state are means over any states that are degenerate with them. Those within 0.3 eV can differ, since a flatter band nearby can outweigh that state.", "The rest of the states lies in shells that aren't named, such as most elements' outer s, or in no orbital, as between the atoms. Most metals' empty p shells aren't projected on, so their neighbours' counts and shares take in part of that weight.", "The remaining notes are on the crystal's structure and ground state.", "In our tests on oxides, the gap in r²SCAN with a U missed measured ones by 0.5 eV on average, and was about as often too wide as too narrow.", "r²SCAN+U can choose the wrong magnetic order, or give one to a crystal that really has none."], "caution": "The crystal's structure or ground state is in some doubt; see the notes after the results.", "structure": {"cell": {"a": 13.847, "b": 6.129, "c": 7.425}, "sites": [["Zn", "4c", 0.2268, 0.25, 0.0697], ["Ni", "4a", 0, 0, 0], ["Co", "4c", 0.1172, 0.25, 0.6571], ["P", "4c", 0.3028, 0.25, 0.6233], ["P", "4c", 0.4342, 0.25, 0.1492], ["O", "4c", 0.0041, 0.25, 0.5029], ["O", "4c", 0.054, 0.25, 0.8516], ["O", "4c", 0.2173, 0.25, 0.4852], ["O", "4c", 0.2504, 0.25, 0.8061], ["O", "4c", 0.4858, 0.25, 0.332], ["O", "8d", 0.1403, 0.5615, 0.6438], ["O", "8d", 0.1403, 0.5363, 0.0972]], "relaxed_in": "r²SCAN+U (U = 2.4 eV on Ni and 2.3 eV on Co)", "starting_structure": "a calculated one from the Materials Project"}, "values": {"filled_shells": {"Zn 3d": {"electrons_per_atom": 10.0, "centre_eV": -4.95, "lower_mark_eV": -5.9, "upper_mark_eV": -3.4}, "Ni 3d": {"electrons_per_atom": 8.1, "centre_eV": -2.57, "lower_mark_eV": -5.4, "upper_mark_eV": -0.9}, "Co 3d": {"electrons_per_atom": 6.8, "centre_eV": -4.36, "lower_mark_eV": -7.0, "upper_mark_eV": -1.2}, "P 3p": {"electrons_per_atom": 1.0, "centre_eV": -5.48, "lower_mark_eV": -7.1, "upper_mark_eV": -2.4}, "O 2p": {"electrons_per_atom": 5.0, "centre_eV": -3.37, "lower_mark_eV": -7.0, "upper_mark_eV": -0.7}}, "shares_within_0.3_eV_of_the_valence_band_top_percent": {"O 2p": 78, "Ni 3d": 12, "Co 3d": 8, "the rest": 2}, "shares_within_0.3_eV_of_the_conduction_band_bottom_percent": {"O 2p": 55, "Co 3d": 33, "Ni 3d": 4, "P 3p": 1, "the rest": 7}, "shares_of_the_highest_filled_state_percent": {"O 2p": 76, "Co 3d": 12, "Ni 3d": 9, "the rest": 1}, "shares_of_the_lowest_empty_state_percent": {"O 2p": 55, "Co 3d": 33, "Ni 3d": 3, "P 3p": 1, "the rest": 8}, "other_spins_edge_below_the_valence_band_top_eV": 0.23, "other_spins_edge_above_the_conduction_band_bottom_eV": 0.69, "top_and_bottom_have_opposite_spins": true}, "ground_state": {"method": "r²SCAN+U", "program": "our DFT code", "energy_above_hull_meV_per_atom": 104, "magnetic_order": "ferrimagnetic", "kind_of_order_is_decided_in_this_method": false}, "notes_on_the_results": {"notes": ["The remaining notes are on the crystal's structure and ground state.", "Started from a learned potential's guess instead, DFT relaxes the crystal into another form, with space group Pnma and 10.79 Å³ per atom, which is 10 meV per atom lower, and which the energy above the hull doesn't count.", "The magnetic order is undecided, since the lowest states are too close to rank with confidence.", "The gap depends on the order: in r²SCAN+U and on the same k-points, another state, with opposed spins and no net moment, has a gap that is 0.09 eV wider.", "The electrons with a U may settle in several states, and this is the lowest that a search found in this cell."]}, "run_times": {"this_property": ["Our DFT code, r²SCAN+U single point with density of states (56 atoms, 60 k-points, 288-point k-mesh for the density of states, spin-polarised): 7.5 min on 16 vCPUs (Intel Xeon)."]}}